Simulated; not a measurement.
{"formula": "LaCr2C2", "space_group": "Fddd", "property": "electric field gradients and quadrupole couplings", "method": {"name": "r²SCAN", "program": "dft", "known_error": "In our tests on 74 crystals, none a known magnet or with a U, 83 quadrupole couplings lay typically 10% from the measured ones, but small ones can be far off, and in four salts with nearly degenerate d orbitals Fe's Mössbauer splittings were mostly 1.6 to 3 times too large."}, "notes": ["The gradients are for atoms at rest. Vzz is the tensor's principal value of largest size. A coupling is the size of eQVzz/h, for the isotope's tabulated quadrupole moment Q (Stone, IAEA, INDC(NDS)-0833, 2021).", "The gradients are those of the magnetic state, whose order, uneven filling of the orbitals or slight distortion can give a site a gradient or an asymmetry that the structure's symmetry forbids. Where it makes a site's atoms differ, the largest is given. An NQR line leaves out the hyperfine field of that order, which would split it.", "The remaining notes are on the crystal's structure and ground state.", "r²SCAN puts the magnetic metals Cr, Fe and Co too low in energy beside many of their compounds, so one that has been made can seem unstable, most of all where that element is among its competing phases.", "r²SCAN can give a metal moments that are too large, or that the real one lacks, and can choose the wrong order."], "caution": "Some of these results are doubtful; see the notes after them.", "structure": {"origin_choice": 2, "cell": {"a": 6.459, "b": 8.906, "c": 9.234}, "sites": [["La", "8a", 0.125, 0.125, 0.125], ["Cr", "16g", 0.125, 0.125, 0.4913], ["C", "16f", 0.125, 0.4335, 0.125]], "relaxed_in": "r²SCAN", "starting_structure": "a calculated one from the Alexandria database"}, "values": {"sites": {"La": {"Vzz_1e21_V_per_m2": 5.31, "asymmetry": 0.39, "Vzz_axis": "along a", "isotope": "139La", "quadrupole_coupling_size_MHz": 26.4, "highest_NQR_line_MHz": 5.58}, "Cr": {"Vzz_1e21_V_per_m2": 2.85, "asymmetry": 0.13, "isotope": "53Cr", "quadrupole_coupling_size_MHz": 10.4, "highest_NQR_line_MHz": 5.19}, "C": {"Vzz_1e21_V_per_m2": -1.27, "asymmetry": 0.91}}}, "ground_state": {"method": "r²SCAN", "program": "dft", "energy_above_hull_meV_per_atom": 94, "magnetic_order": "antiferromagnetic"}, "notes_on_the_results": {"notes": ["At Cr and C, a coarser mesh of k-points may change the gradient by up to a quarter, or by 0.04 × 10²¹ V/m² where it is small.", "Where the asymmetry is near 1, Vzz's sign and axis say little."]}, "run_times": {"this_property": ["r²SCAN single point with electric field gradients, 2 runs (10 atoms, spin-polarised): 2.4 min (2,916 k-points) and 2.5 min (1,372 k-points) on 16 vCPUs (Intel Xeon)."]}}